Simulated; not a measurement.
{"formula": "Sr2Ag2SeSF2", "space_group": "P4mm", "property": "spin–orbit splittings at the band edges", "method": {"name": "r²SCAN with spin–orbit coupling", "program": "dft", "known_error": "In our tests on 11 semiconductors with no atom heavier than tellurium, r²SCAN's split-off energies were typically 5% under the measured ones (in Carrier and Wei, arXiv:cond-mat/0403409), while its gaps are usually too narrow, and its spin splittings have had only one test against measurement (Sakano et al., arXiv:1205.3005)."}, "notes": ["The bands, and so the gap, were made self-consistent with spin–orbit coupling, with no atom moved.", "The remaining notes are on the crystal's structure and ground state.", "r²SCAN puts Cu's and Ag's filled d levels too high, so such a compound's gap is typically 0.6 to 1.1 eV too narrow, and can close."], "structure": {"cell": {"a": 4.113, "c": 9.226}, "sites": [["Ag", "2c", 0.5, 0, 0], ["Sr", "1a", 0, 0, 0.3355], ["Sr", "1b", 0.5, 0.5, 0.6381], ["Se", "1a", 0, 0, 0.7975], ["S", "1b", 0.5, 0.5, 0.1881], ["F", "2c", 0.5, 0, 0.4876]], "relaxed_in": "r²SCAN", "starting_structure": "a calculated one from the Open Quantum Materials Database"}, "values": {"r²SCAN_gap_without_the_coupling_eV": 1.6, "r²SCAN_gap_with_the_coupling_eV": 1.55, "valence_top_at": "Γ", "conduction_bottom_at": "Γ", "valence_spin_splitting_meV": 0, "valence_spin_splitting_coefficient_α_eV_Å": "under 0.05", "conduction_spin_splitting_meV": 0, "conduction_spin_splitting_coefficient_α_eV_Å": 0.12}, "ground_state": {"method": "r²SCAN", "program": "dft", "energy_above_hull_meV_per_atom": 1, "magnetic_order": "none"}, "notes_on_the_results": {"notes": ["Without the coupling, neither edge is a threefold level that lies clear of the other bands, so no split-off energy is given.", "Spins at the valence edge: the band's two branches lie within 1 meV of each other. Near Γ they have no splitting that is linear in k, or one with a coefficient under 0.05 eV Å. The fit gives about 0.040, which is too small to be resolved here.", "Spins at the conduction edge: the band's two branches lie within 1 meV of each other. Near Γ they part by 2αk, with a linear coefficient α of 0.12 eV Å across [0 0 1] and next to nothing along it. The spins circle round the point at right angles to k, in Rashba's pattern. Their component along any one axis makes up at most 50% of their squared length, with each direction of k weighted by its splitting squared. Rashba's pattern makes up 100% of the spins' squared length, with the same weights."]}, "run_times": {"this_property": ["r²SCAN+SOC single point with band energies (8 atoms, 64 k-points, with a search for the band edges over many further k-points): 24 s on 16 vCPUs (AMD EPYC)."]}}